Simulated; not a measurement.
{"formula": "Na2CaZnAs2", "space_group": "Pmc2_1", "property": "spin–orbit splittings at the band edges", "method": {"name": "r²SCAN with spin–orbit coupling", "program": "dft", "known_error": "In our tests on 11 semiconductors with no atom heavier than tellurium, r²SCAN's split-off energies were typically 5% under the measured ones (in Carrier and Wei, arXiv:cond-mat/0403409), while its gaps are usually too narrow, and its spin splittings have had only one test against measurement (Sakano et al., arXiv:1205.3005)."}, "notes": ["The bands, and so the gap, were made self-consistent with spin–orbit coupling, with no atom moved.", "Coordinates of k are in the reciprocal axes of the conventional cell."], "values": {"r²SCAN_gap_without_the_coupling_eV": 0.73, "r²SCAN_gap_with_the_coupling_eV": 0.66, "valence_top_at": "near k = (0.01, 0, 0)", "conduction_bottom_at": "Γ", "valence_split_off_energy_eV": 0.25, "valence_spin_splitting_meV": 17, "valence_spin_splitting_coefficient_α_eV_Å": 0.56, "conduction_spin_splitting_meV": 0, "conduction_spin_splitting_coefficient_α_eV_Å": "under 0.05"}, "structure": {"cell": {"a": 4.299, "b": 8.375, "c": 7.299}, "sites": [["Na", "2a", 0, 0.1624, 0], ["Na", "2b", 0.5, 0.0844, 0.3259], ["Ca", "2a", 0, 0.4469, 0.3575], ["Zn", "2b", 0.5, 0.3176, 0.7004], ["As", "2a", 0, 0.1727, 0.6104], ["As", "2b", 0.5, 0.3846, 0.0696]], "relaxed_in": "r²SCAN", "starting_structure": "a calculated one from the Alexandria database"}, "ground_state": {"method": "r²SCAN", "program": "dft", "energy_above_hull_meV_per_atom": 0, "magnetic_order": "none"}, "notes_on_the_results": {"notes": ["Without the coupling, the valence edge at Γ has three levels within 291 meV. With it, the second pair of levels there lies 123 meV lower than the first, and the third 416 meV lower. That fits one threefold level which the crystal field has split, with a split-off energy of 250 meV, though the levels' orbitals weren't examined.", "Without the coupling, the conduction edge isn't a threefold level that lies clear of the other bands, so it gets no split-off energy.", "Spins at the valence edge: the band's two branches lie 17 meV apart. The edge lies 0.015 Å⁻¹ from Γ, where time reversal makes them meet, and 1.7 meV higher than the band there. Near Γ they part by 2αk, with a linear coefficient α of 0.56 eV Å along [1 0 0] and next to nothing across it. The spins keep mostly to one axis, along [0 1 0]. Their component along it makes up 100% of their squared length, with each direction of k weighted by its splitting squared. Rashba's pattern makes up 50% of the spins' squared length, with the same weights.", "Spins at the conduction edge: the band's two branches lie within 1 meV of each other. Near Γ they have no splitting that is linear in k, or one with a coefficient under 0.05 eV Å. The fit gives about 0.028, which is too small to be resolved here.", "The remaining notes are on the crystal's structure and ground state.", "At its size, the gap in r²SCAN is typically 20 to 40% too narrow, by our tests, and can be under half the real one."]}, "run_times": {"this_property": ["r²SCAN+SOC single point with band energies (12 atoms, 60 k-points, with a search for the band edges over many further k-points): 30 s on 16 vCPUs (AMD EPYC)."]}}